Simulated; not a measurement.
{"formula": "Gd2Si2O7", "space_group": "C2/m", "property": "lattice thermal conductivity", "of": {"temperature_K": 300}, "method": {"name": "the phonons' Boltzmann equation with three-phonon, four-phonon and isotope scattering but none by spins, and wave-like tunnelling between branches, on forces from r²SCAN", "program": "The DFT code, phono3py 4.13 and FourPhonon 1.3, with our own scripts for the force constants", "known_error": "In our test of r²SCAN near 300 K on 44 crystals that are bonded in three dimensions, it lay typically 13% above single crystals' measured values and 50% above polycrystals', and one in ten was off by a factor of 2. None of those was a metal or a magnet, or held hydrogen."}, "notes": ["The crystal is taken as perfectly ordered, and any mixing of its elements on one kind of site, as in a solid solution, would usually lower the conductivity, and greatly if their masses differ widely.", "The conductivity is a mean over directions, for the perfect lattice as it is at 0 K, whether or not that survives to this temperature.", "The force constants were fitted to the forces in 128 randomly displaced supercells, with Born charges found by perturbation theory with PBEsol, on the crystal as relaxed in that.", "The forces are those of the antiferromagnetic state that was calculated, at 0 K. Heat that the spins carry is left out, and so is their scattering of phonons. That scattering would lower the lattice's part, above all where the spins are disordered. In our test at 300 K, MnF₂, MnO and MnTe, and NiO and Fe₂O₃ with a U, came out at 0.7 to 1.4 times their measured conductivities, but Cr₂O₃ at 3.4 times.", "The strongest bonds set the cubic forces' share, which says little of a loosely held atom.", "The carriers' medians are weighted by the heat that each mode carries, and that of the free path needn't be the product of the other two. These medians follow whichever modes still carry the heat, so more scattering can raise them.", "Branches are counted from the lowest at each wavevector.", "The phonons' mesh has 770 wavevectors, and a listed mode's share of the heat is that of all its equivalent wavevectors together. The modes nearest Γ also stand for the longer waves that the mesh misses, so their shares, and those of the lowest frequencies, depend on the mesh. The four-phonon rates are sampled at random, so the lifetime and share of a mode that is scattered mostly that way can be far off.", "Tunnelling between branches is in the conductivity, and is left out of the shares of the heat and of the medians.", "An element's sites are numbered in the order in which the structure lists them.", "The heat capacity and the diffusivity too are the vibrations' alone.", "Wavevectors q are in the reciprocal axes of the conventional cell. After ≡ comes the shortest equivalent one.", "The remaining notes are on the crystal's structure and ground state.", "The gap in r²SCAN is typically 20 to 30% too narrow, by our tests.", "r²SCAN can choose the wrong magnetic order, or give one to a crystal that really has none."], "caution": "The crystal's structure or ground state is in some doubt; see the notes after the results.", "structure": {"cell": {"a": 6.979, "b": 9.116, "c": 4.748, "beta": 101.49}, "sites": [["Gd", "4g", 0, 0.3054, 0], ["Si", "4i", 0.2164, 0, 0.4146], ["O", "2c", 0, 0, 0.5], ["O", "4i", 0.3763, 0, 0.7136], ["O", "8j", 0.2358, 0.1469, 0.2257]], "relaxed_in": "r²SCAN", "starting_structure": "a calculated one from the Alexandria database"}, "values": {"conductivity_W_per_m_K": 6.3, "conductivity_by_axis_W_per_m_K": {"a": 8.3, "b": 4.3, "c": 6.1}, "isotopically_pure_conductivity_W_per_m_K": 6.3, "conductivity_in_100_nm_grains_W_per_m_K": 4.2, "conductivity_by_axis_within_one_100_nm_grain_W_per_m_K": {"a": 5.8, "b": 2.8, "c": 4.0}, "frequency_below_which_heat_is_carried_in_100_nm_grains_cm-1": {"50%": 79, "90%": 324}, "percent_of_heat_by_the_lowest_three_branches_in_100_nm_grains": 62, "lattice_thermal_diffusivity_mm2_per_s": 2.9, "isochoric_heat_capacity_MJ_per_m3_K": 2.14, "heat_carriers": {"median_free_path_nm": 36, "median_speed_km_per_s": 3.1, "median_lifetime_ps": 9.4, "percent_of_heat_capacity_that_carries_half_the_heat": 0.91}, "frequency_below_which_heat_is_carried_cm-1": {"50%": 60, "90%": 199}, "percent_of_heat_by_frequency_cm-1": {"0 to 50": 40, "50 to 100": 36, "100 to 150": 10, "150 to 200": 4, "200 to 250": 1, "250 to 300": 1, "300 to 350": 2, "350 to 400": 1, "over 400": 5}, "percent_of_heat_by_branch": {"1": 26, "2": 30, "3": 18, "4": 7, "5": 3, "6": 2, "7 to 33": 14}, "modes_that_carry_the_most_heat": [{"branch": 3, "at": "q = (0, 0, 1/11)", "equivalent_wavevectors": 2, "frequency_cm-1": 38, "speed_km_per_s": 5.9, "lifetime_ps": 50, "percent_of_heat": 3.5}, {"branch": 1, "at": "q = (1/7, 0, 0)", "equivalent_wavevectors": 2, "frequency_cm-1": 23, "speed_km_per_s": 3.8, "lifetime_ps": 93, "percent_of_heat": 2.9}, {"branch": 1, "at": "q = (0, 1/5, 1/11)", "equivalent_wavevectors": 4, "frequency_cm-1": 24, "speed_km_per_s": 2.8, "lifetime_ps": 86, "percent_of_heat": 2.7}, {"branch": 2, "at": "q = (0, 1/5, 1/11)", "equivalent_wavevectors": 4, "frequency_cm-1": 31, "speed_km_per_s": 4.6, "lifetime_ps": 32, "percent_of_heat": 2.5}, {"branch": 3, "at": "q = (1/7, 0, 0)", "equivalent_wavevectors": 2, "frequency_cm-1": 50, "speed_km_per_s": 7.2, "lifetime_ps": 20, "percent_of_heat": 2.3}, {"branch": 2, "at": "q = (0, 0, 1/11)", "equivalent_wavevectors": 2, "frequency_cm-1": 24, "speed_km_per_s": 4.3, "lifetime_ps": 61, "percent_of_heat": 2.3}, {"branch": 2, "at": "q = (1/7, 0, −1/11)", "equivalent_wavevectors": 2, "frequency_cm-1": 27, "speed_km_per_s": 3.1, "lifetime_ps": 100, "percent_of_heat": 2.1}, {"branch": 1, "at": "q = (1/7, 1/5, −1/11)", "equivalent_wavevectors": 4, "frequency_cm-1": 38, "speed_km_per_s": 4.3, "lifetime_ps": 28, "percent_of_heat": 1.9}], "heat_capacity_weighted_anharmonic_linewidth_percent_of_frequency": 2.1, "cubic_forces_at_classical_thermal_displacements_percent_of_harmonic": 14, "four_phonon_percent_of_heat_carrying_phonons_scattering": 16, "tunnelling_percent_of_conductivity": 4}, "ground_state": {"method": "r²SCAN", "program": "dft", "energy_above_hull_meV_per_atom": 9, "magnetic_order": "antiferromagnetic"}, "notes_on_the_results": {"notes": ["The conductivity would be 22% higher without four-phonon scattering, and 1% lower in the relaxation-time approximation.", "Our own correction for the longest sound waves, which phono3py's mesh samples poorly, gives 14% of the conductivity.", "The grains' walls are taken to scatter every phonon. The conductivity in grains includes 0.27 W/(m K) of tunnelling, which was calculated again with the walls' scattering added to the modes' widths. The values by axis within one grain include tunnelling.", "Tunnelling isn't calculated again for the mean values without four-phonon scattering and with one isotope of each element, but is held at 0.27 W/(m K).", "By the fitted force constants, the lowest optical mode at Γ is 75 cm⁻¹, moving the atoms mostly along c, with 94% of its kinetic energy on Gd; and the lowest mode of the waves that double the cell, at q = (1, 0, 1/2) ≡ (0, 1, 1/2), is 46 cm⁻¹, with 78% of its kinetic energy on Gd and 22% on O (13% on O3). A mode can be low because its atoms are heavy, so these shares needn't show which atom is held most loosely.", "A separate calculation of its harmonic spectrum, by frozen waves, found no imaginary mode at its own wavevectors.", "The remaining notes are on the crystal's structure and ground state.", "The crystal lies 9 meV per atom above another structure of this formula, a measured one (COD 8103805) in space group P-1."]}, "run_times": {"this_property": ["Drawing of randomly displaced supercells: 2 s on 4 vCPUs (AMD EPYC).", "r²SCAN single point, 104 runs (spin-polarised): from 13 s (55 atoms, 4 k-points) to 35 s (55 atoms, 12 k-points) on 16 vCPUs (AMD EPYC), summing to 34 min.", "r²SCAN single point, 28 runs (spin-polarised): from 25 s (33 atoms, 6 k-points) to 37 s (33 atoms, 9 k-points) on 4 vCPUs (AMD EPYC), summing to 14 min.", "PBEsol single point, 2 runs (11 atoms, spin-polarised): 13 s (75 k-points) and 39 s (288 k-points) on 4 vCPUs (AMD EPYC).", "PBEsol relaxation (11 atoms, 75 k-points, spin-polarised, 5 steps): 9 s on 16 vCPUs (AMD EPYC).", "PBEsol single point with band energies, 2 runs (11 atoms, 288 k-points, spin-polarised): 13 s (bands at 24 k-points) and 22 s (bands at 114 k-points) on 16 vCPUs (AMD EPYC).", "PBEsol DFPT permittivity and Born charges with their ground state (11 atoms, 75 k-points, 144-point k-mesh for the field's response in a reduced basis, 288-point k-mesh for the sum of the electric susceptibility, spin-polarised): 91 s on 16 vCPUs (AMD EPYC).", "phono3py and FourPhonon, phonon Boltzmann transport with three-phonon scattering and randomly sampled four-phonon processes, after a fit of force constants to given forces (11 atoms, 770 three-phonon q-points): 5.7 min on 16 vCPUs (Intel Xeon).", "Together these used 12 vCPU-hours."]}}